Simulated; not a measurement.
{"defect": "As in place of Ga (an antisite)", "place": "0.1 Å into the GaAs from interface 2, the lower cation-terminated (001) face of GaAs under HfO₂", "stack": "HfO₂ on Ga-terminated GaAs(001)", "series": ["As on the Ga site of GaAs in a stack of HfO₂ on Ga-terminated GaAs(001), by its depth at interface 2, the lower cation-terminated (001) face of GaAs under HfO₂"], "model": "The clean cell has 215 atoms and is 11.3 × 11.3 Å in the plane. It repeats 15 Å of GaAs and 13 Å of amorphous HfO₂, with no vacuum. The cell is a periodic stack of 15 Å of GaAs(001), at its own r²SCAN lattice in the plane, and 13 Å of amorphous HfO₂, of about 9.5 g/cm³. The channel's two faces have 30 Ga–O and 2 Ga–H bonds. The film has just enough oxygen to close every shell. The learned potentials NEP89 and PET-MAD melted the film and cooled it over about 160 ps, with restraints that kept the faces' chosen bonds, the layers and a small dipole, and kept it from crystallising. It was chosen from several such quenches for a clean gap and a weak field in the channel, in r²SCAN. r²SCAN made and undid 12 defects in it, to let it settle, and relaxed its atoms and its period. A real interface has many local structures, and this is only one model.", "method": "Plane-wave PAW DFT in our DFT code, with waves that fade out about a cutoff of 510 eV and end at 561, the one k-point (¼, ¼, ¼) and 0.01 eV of Gaussian smearing. The meta-GGA r²SCAN and the screened hybrid HSE06 each relaxed all the atoms, at a fixed lattice. The learned potential PET-MAD, which knows no charge, relaxed 48 starts near this site and proposed 20 forms. Rough neutral single points, and then the relaxed states' orbitals, suggested which charges could be stable with the Fermi level between about -1.6 and 2.8 eV on HSE06's scale below. No charge past ±4 was tried, nor past ±2 in a cell that differs from the clean one only by an O atom or an added H. r²SCAN relaxed the likeliest forms, and some that were built by rule, with the charge +2, +1, 0, −1 or −2. In each charge that it held, it also relaxed any new form among the lowest two that another learned potential found from those forms and 32 or more distortions. That search had two rounds, whose starts and forms are counted together, repeats included. The second had more and other distortions, and handed up to twice as many forms to r²SCAN. HSE06 relaxed the lowest of them and further starts, with the charge +2, +1, 0, −1 or −2. Each charge's lowest state was then solved again, in every functional, with a free spin and a search for lower electronic states. A charge counts only if it stays at the defect. Its periodic images are removed by this study's own solution of Komsa and Pasquarello's model, with a Gaussian charge and a fitted dipole between layers of calculated permittivity, lined up at the far atoms. As a check, HSE06 relaxed each state again in a cell of twice the area, without that search. A layer's band edges are calculated apart, in the same functional on a k-mesh, and lined up by the potential at its inner atoms. They are the bulk material's, and lack a thin layer's confinement, though a monolayer's are those of the lone sheet. A crystal's have r²SCAN's shift from spin–orbit coupling, which nothing else has, and a glass's lie in the tails of its bands. No energy has vibrations or temperature.", "known_errors": "Against 10 measured levels of dangling bonds at Si and SiC under SiO₂, HSE06 was 0.58 eV off on average (28% of the gap). That failed our check, as it did no better between like cases than predicting no change. On Si its +1/0 levels were on average 0.31 eV too low (28%), and its 0/−1 levels 0.13 eV too high (12%). On SiC those of a C adatom over a second-layer C, which may not be the measured centre, were 2.01 eV too high (62%). Against 46 measured levels of main-group defects in bulk crystals, placed in the middle of such stacks' channels, HSE06 gave a value for 43, and was 0.13 eV off on average (7% of the gap). That missed our marks, but beat predicting no change between like cases. Against 24 measured levels of transition metals placed likewise, HSE06 was 0.18 eV off on average (13% of the gap). That passed our check. Against 9 measured levels in insulators, which are less surely assigned, HSE06 gave a value for 7, and was 0.54 eV off on average (8% of the insulator's calculated gap), mostly too low. That missed our marks, but beat predicting no change between like cases. Against 36 measured valence offsets at insulators, HSE06 was 0.73 eV off on average (36% of their size), mostly too low. That missed our marks, but beat predicting no change between like cases. HSE06's isotropic hyperfine couplings were a median of 22% from 9 measured ones. That missed our marks, but beat predicting no change between like cases. This stack's HSE06 barrier for holes from GaAs into amorphous HfO₂, as a mean over its interfaces, is 0.19 eV (8%) under the median of 3 laboratories' measurements, which span 0.8 eV. This stack's HSE06 barrier for electrons from the valence edge of GaAs into amorphous HfO₂, as a mean over its interfaces, is 0.06 eV (2%) over one laboratory's measurement. A 4×4 k-mesh moved r²SCAN's formation energies of seven defects by up to 0.03 eV (about 1%) in a stack on Si that is 12 Å wide, and a Si vacancy's by 0.18 eV (about 5%) in one of 11 Å. The search for forms had one round unless the method says two, and it can miss a lower one, above all in a glass. After one round, a harder search put some charge over 0.1 eV lower in r²SCAN in 18 of 70 random defects, by 0.55 eV on average (19% of those formation energies) and up to 1.3. After two, a third round did so in 8 of 50 others, by 0.47 eV on average (23% of those formation energies) and up to 1.0. A state with fewer than two unpaired electrons had our DFT code's light search for lower electronic states, and its standard one lowered none of 180 such states. In 139 defects, VASP's r²SCAN levels on the same structures differed by 0.02 eV on average (0.8% of the first layer's HSE06 gap).", "notes": ["At a level outside the gap of GaAs, one of the two charges would in time give its carrier to those bands. It stays at the defect here, since this thin cell's gap is wider or its own atoms hold it."], "conventions": "Edges, levels and orbitals count from each functional's own valence edge of GaAs, where that layer comes nearest to the defect. A formation energy has the Fermi level there, and exchanges atoms with grey As and α-Ga. A solid element has its r²SCAN structure, with rVV10 for As, a dense k-mesh, and no spin unless it's Cr, Mn, Fe, Co or Ni. A hybrid's energy for a metal is a doubtful zero, as the program often warned there of an unstable state, and its search lowered Co and Ni by 0.1 to 0.3 eV an atom. Atoms keep their numbers in the clean stack. The near atoms' places count from the defect's centre, with z across the layers. Each is at its periodic image nearest that, so a bond may cross the cell's edge. An IAO charge is an atom's charge in our DFT code's intrinsic atomic orbitals. A distortion includes any shift of whole layers against each other, which so small a cell can exaggerate.", "the_site_in_the_clean_stack_in_HSE06": {"atoms": [{"atom": "Ga6", "bonds_angstrom": ["O 1.875", "O 1.881", "As 2.447", "As 2.573"], "bond_angles_degrees": [99.5, 101.8, 106.6, 114.2, 114.6, 119.9], "iao_charge": 0.6}]}, "band_edges_eV": {"HSE06": {"GaAs": {"valence": 0.0, "conduction": 1.25}, "amorphous HfO₂": {"valence": -2.2, "conduction": 3.36}}, "HISS": {"GaAs": {"valence": 0.0, "conduction": 1.62}, "amorphous HfO₂": {"valence": -2.58, "conduction": 3.78}}, "TASK": {"GaAs": {"valence": 0.0, "conduction": 1.56}, "amorphous HfO₂": {"valence": -1.79, "conduction": 3.52}}, "r²SCAN": {"GaAs": {"valence": 0.0, "conduction": 0.85}, "amorphous HfO₂": {"valence": -1.66, "conduction": 2.79}}, "G₀W₀ from HSE06, in the bulk crystal, on HSE06's scale, with no like correction to the defect's levels": {"known_error": "G₀W₀'s edges aren't shown to be better than the hybrids'. It has no vertex terms or vibrations, its gap of Si is 1.41 eV, or 26% over the 1.12 measured at room temperature, and a start from r²SCAN made seven crystals' gaps 6 to 15% narrower.", "GaAs": {"valence": -0.58, "conduction": 0.91}}}, "lowest held charges as the Fermi level rises through the gap of GaAs": {"HSE06": ["+2", "+1", "0", "−1"], "HISS": ["+2", "+1", "0", "−1"], "TASK": ["+2", "+1", "0", "−1", "−2"], "r²SCAN": ["+1", "0"]}, "charge_transition_levels": [{"charges": "+2/+1", "eV": {"HSE06": 0.24, "HISS": 0.33, "TASK": 0.25, "r²SCAN": -0.07}, "against GaAs": {"in the gap": ["HSE06", "HISS", "TASK"], "under the valence edge": ["r²SCAN"]}, "in_HSE06": {"both_charges_can_be_the_lowest": true, "mass_weighted_distortion_angstrom_root_u": 7.2, "note": "The two charges differ in their bonds, so the distortion and any relaxation energy include that rebonding, which may have a barrier.", "from the edges of GaAs, eV": {"over_valence": 0.24, "under_conduction": 1.01}, "from the edges of amorphous HfO₂, eV": {"over_valence": 2.44, "under_conduction": 3.11}, "at the fixed atoms of charge +2": {"vertical_level_eV": 1.04, "relaxation_energy_eV": 0.79}, "eV in a cell of twice the area": 0.15}}, {"charges": "+1/0", "eV": {"HSE06": 0.25, "HISS": 0.49, "TASK": 0.26, "r²SCAN": 0.01}, "against GaAs": {"in the gap": ["HSE06", "HISS", "TASK", "r²SCAN"]}, "in_HSE06": {"both_charges_can_be_the_lowest": true, "mass_weighted_distortion_angstrom_root_u": 5.9, "that without the shift of the whole GaAs against the rest": 5.2, "note": "The two charges differ in their bonds, so the distortion and any relaxation energy include that rebonding, which may have a barrier.", "from the edges of GaAs, eV": {"over_valence": 0.25, "under_conduction": 1.0}, "from the edges of amorphous HfO₂, eV": {"over_valence": 2.44, "under_conduction": 3.11}, "at the fixed atoms of charge +1": {"vertical_level_eV": 0.78, "relaxation_energy_eV": 0.53}, "at the fixed atoms of charge 0": {"vertical_level_eV": -0.26, "relaxation_energy_eV": 0.5}, "eV in a cell of twice the area": 0.25}}, {"charges": "0/−1", "eV": {"HSE06": 1.17, "HISS": 1.34, "TASK": 1.13, "r²SCAN": 0.9}, "against GaAs": {"in the gap": ["HSE06", "HISS", "TASK"], "over the conduction edge": ["r²SCAN"]}, "in_HSE06": {"both_charges_can_be_the_lowest": true, "mass_weighted_distortion_angstrom_root_u": 8.1, "note": "The two charges differ in their bonds, so the distortion and any relaxation energy include that rebonding, which may have a barrier.", "from the edges of GaAs, eV": {"over_valence": 1.17, "under_conduction": 0.08}, "from the edges of amorphous HfO₂, eV": {"over_valence": 3.37, "under_conduction": 2.19}, "at the fixed atoms of charge 0": {"vertical_level_eV": 1.83, "relaxation_energy_eV": 0.66}, "at the fixed atoms of charge −1": {"vertical_level_eV": 0.6, "relaxation_energy_eV": 0.57}, "eV in a cell of twice the area": 1.19}}, {"charges": "−1/−2", "eV": {"HSE06": 1.48, "HISS": 1.67, "TASK": 1.51, "r²SCAN": 1.26}, "against GaAs": {"over the conduction edge": ["HSE06", "HISS", "r²SCAN"], "in the gap": ["TASK"]}, "in_HSE06": {"both_charges_can_be_the_lowest": true, "mass_weighted_distortion_angstrom_root_u": 4.7, "that without the shift of the whole GaAs against the rest": 3.4, "from the edges of GaAs, eV": {"over_valence": 1.48, "under_conduction": -0.23}, "from the edges of amorphous HfO₂, eV": {"over_valence": 3.68, "under_conduction": 1.88}, "at the fixed atoms of charge −1": {"vertical_level_eV": 1.81, "relaxation_energy_eV": 0.34}, "at the fixed atoms of charge −2": {"vertical_level_eV": 1.07, "relaxation_energy_eV": 0.41}, "eV in a cell of twice the area": 1.47}}], "U = E(q+1) + E(q−1) − 2E(q), in eV, by q": {"+1": {"HSE06": 0.0, "HISS": 0.16, "TASK": 0.0, "r²SCAN": 0.08}, "0": {"HSE06": 0.92, "HISS": 0.85, "TASK": 0.87, "r²SCAN": 0.89}, "−1": {"HSE06": 0.31, "HISS": 0.34, "TASK": 0.38, "r²SCAN": 0.36}}, "charge_states": [{"charge": "+2", "formation_energy_eV": {"HSE06": 1.95, "HISS": 1.81, "r²SCAN": 2.46}, "in_HSE06": {"net_spin_moment_mu_B": 0, "atoms": [{"atom": "As216", "bonds_angstrom": {"O103": 1.73, "O110": 1.745, "As14": 2.448, "As15": 2.565}, "bond_angles_degrees": [100.2, 101.1, 107.5, 112.9, 114.1, 120.6], "iao_charge": 1.18}, {"atom": "O103", "bonds_angstrom": {"As216": 1.73, "Ga5": 1.979}, "bond_angles_degrees": [135.2], "iao_charge": -0.81, "iao_charge_in_the_clean_stack": -0.81}, {"atom": "Hf212", "bonds_angstrom": {"O214": 1.969, "O171": 2.009, "O109": 2.034, "O175": 2.085, "O210": 2.104}, "iao_charge": 1.52, "iao_charge_in_the_clean_stack": 1.56}, {"atom": "O161", "bonds_angstrom": {"Hf116": 2.018, "Hf137": 2.158, "Hf160": 2.228}, "bond_angles_degrees": [94.0, 112.1, 146.6], "iao_charge": -0.78, "iao_charge_in_the_clean_stack": -0.8}, {"atom": "Hf189", "bonds_angstrom": {"O150": 1.987, "O152": 1.997, "O162": 2.068, "O122": 2.095, "O114": 2.11, "H96": 2.242}, "iao_charge": 1.53, "iao_charge_in_the_clean_stack": 1.54}, {"atom": "O204", "bonds_angstrom": {"Hf156": 1.962, "Hf160": 1.962}, "bond_angles_degrees": [160.1], "iao_charge": -0.75, "iao_charge_in_the_clean_stack": -0.78}], "new_bonds_angstrom": {"As14–As216": 2.45, "As15–As216": 2.56, "O103–As216": 1.73, "O110–As216": 1.75}, "broken_bonds_angstrom": {"O103–Hf212": 2.96, "O161–Hf189": 2.88, "Hf189–O204": 3.29}, "largest_move_of_a_host_atom_angstrom": {"within 5 Å": 0.37, "beyond": 0.58}, "localised_orbitals": [{"eV": 0.97, "spin": "both", "filling": 0.0, "share_on_the_near_atoms": 0.68, "largest_shares": {"As15": 0.25, "As14": 0.15, "As216": 0.14, "O110": 0.04}}], "included_correction_for_periodic_images_eV": 0.17, "near_atoms_angstrom": {"As216": [0.33, -0.21, 0.48], "O103": [-0.88, 0.83, -0.19], "O110": [1.28, -0.53, -0.94], "As15": [-0.87, -2.11, 1.71], "As14": [1.96, 0.95, 1.89], "Ga5": [-2.11, 2.21, 0.52], "O133": [-0.31, -2.76, -1.52], "Hf185": [-2.03, -1.29, -2.35], "O171": [0.85, 2.35, -2.31], "Hf115": [1.63, -2.42, -2.04], "Hf191": [2.28, 0.94, -2.57], "O172": [-0.52, -0.85, -3.51], "O102": [-3.15, -1.89, -0.47], "O175": [-2.29, 0.96, -2.82], "Hf212": [-1.12, 2.66, -2.51], "Ga21": [-2.26, -0.58, 3.21], "Ga1": [3.05, 2.63, 0.4], "O109": [-2.43, 3.19, -1.04], "O210": [-0.51, 4.64, -2.19], "O214": [-1.91, 3.35, -4.18], "Hf160": [-3.44, -1.11, -6.88], "Hf116": [5.35, 0.63, -6.47], "O204": [-3.29, 0.42, -8.1], "Hf137": [3.99, -2.18, -7.98], "O162": [-3.35, -2.57, -8.36], "O161": [-5.57, -1.04, -7.52], "Hf156": [-3.65, 1.6, -9.62], "Hf189": [-4.46, -1.99, -10.0], "O114": [4.78, -2.22, -9.87], "O150": [-4.85, -0.07, -10.31], "O152": [-2.71, -2.16, -10.96], "O122": [-4.81, -3.97, -10.62], "H96": [-4.95, -1.87, -12.19]}}, "change of HSE06's formation energy in a cell of twice the area, eV": 0.04}, {"charge": "+1", "formation_energy_eV": {"HSE06": 2.2, "HISS": 2.15, "r²SCAN": 2.39}, "in_HSE06": {"net_spin_moment_mu_B": 1, "atoms": [{"atom": "As216", "bonds_angstrom": {"O103": 1.787, "O110": 1.79, "As14": 2.502}, "bond_angles_degrees": [96.9, 101.0, 104.8], "iao_charge": 0.96}, {"atom": "As15", "bonds_angstrom": {"Ga24": 2.442, "Ga21": 2.483, "Ga7": 2.534}, "bond_angles_degrees": [107.5, 109.4, 124.6], "iao_charge": -0.07, "iao_charge_in_the_clean_stack": -0.12}, {"atom": "Hf189", "bonds_angstrom": {"O150": 1.988, "O152": 2.0, "O162": 2.073, "O122": 2.103, "O114": 2.109, "H96": 2.31, "O161": 2.759}, "iao_charge": 1.53, "iao_charge_in_the_clean_stack": 1.54}, {"atom": "O204", "bonds_angstrom": {"Hf156": 1.961, "Hf160": 1.97}, "bond_angles_degrees": [162.6], "iao_charge": -0.76, "iao_charge_in_the_clean_stack": -0.78}], "new_bonds_angstrom": {"As14–As216": 2.5, "O103–As216": 1.79, "O110–As216": 1.79}, "broken_bonds_angstrom": {"Hf189–O204": 3.19}, "largest_move_of_a_host_atom_angstrom": {"within 5 Å": 0.43, "beyond": 0.54}, "hirshfeld_spins": {"As15": 0.53, "As216": 0.1}, "hyperfine_couplings_MHz": [{"atom": "As216", "isotope": "As-75", "isotropic": 1355.6, "principal_values": [1330.7, 1343.9, 1392.2]}, {"atom": "As15", "isotope": "As-75", "isotropic": 204.0, "principal_values": [8.2, 12.6, 591.2]}, {"atom": "As31", "isotope": "As-75", "isotropic": 59.9, "principal_values": [42.6, 45.0, 92.1]}, {"atom": "Ga24", "isotope": "Ga-69", "isotropic": -54.4, "principal_values": [-59.5, -58.8, -45.0]}], "localised_orbitals": [{"eV": 0.77, "spin": "down", "filling": 0.0, "share_on_the_near_atoms": 0.68, "largest_shares": {"As15": 0.43, "As216": 0.09}}], "included_correction_for_periodic_images_eV": 0.04, "near_atoms_angstrom": {"As216": [0.19, -0.05, 0.22], "O103": [-0.72, 1.36, -0.4], "O110": [1.31, -0.36, -1.15], "As14": [1.88, 0.91, 1.79], "O133": [-0.26, -2.74, -1.53], "As15": [-1.01, -2.33, 1.89], "Ga5": [-2.12, 2.34, 0.54], "Hf185": [-2.04, -1.32, -2.36], "Hf115": [1.66, -2.34, -2.05], "O171": [0.91, 2.4, -2.42], "Hf191": [2.32, 0.96, -2.6], "O172": [-0.56, -0.85, -3.54], "O102": [-3.13, -1.9, -0.45], "Hf212": [-1.1, 2.62, -2.39], "O175": [-2.31, 0.94, -2.77], "Ga21": [-2.27, -0.66, 3.23], "Ga1": [3.02, 2.61, 0.41], "Ga7": [-2.59, -3.55, 0.33], "Ga24": [0.57, -3.44, 3.4], "Hf160": [-3.41, -1.12, -6.85], "O204": [-3.29, 0.38, -8.13], "O162": [-3.29, -2.6, -8.33], "O161": [-5.54, -1.05, -7.56], "Hf156": [-3.65, 1.6, -9.62], "Hf189": [-4.47, -1.98, -9.93], "O114": [4.77, -2.21, -9.88], "O150": [-4.85, -0.07, -10.32], "O152": [-2.73, -2.13, -10.91], "O122": [-4.8, -3.95, -10.57], "H96": [-4.94, -1.88, -12.19]}}, "change of HSE06's formation energy in a cell of twice the area, eV": -0.05, "higher_forms_without_the_electronic_search": {"r²SCAN": [{"eV_higher": 0.69, "net_spin_moment_mu_B": 1, "new_bonds_angstrom": {"As15–As216": 2.68, "O103–As216": 1.77, "O110–As216": 1.8, "Hf185–As216": 2.77}}]}}, {"charge": "0", "formation_energy_eV": {"HSE06": 2.44, "HISS": 2.64, "r²SCAN": 2.4}, "in_HSE06": {"net_spin_moment_mu_B": 0, "atoms": [{"atom": "As216", "bonds_angstrom": {"O110": 1.817, "O103": 1.819, "As14": 2.559, "Hf185": 3.346}, "bond_angles_degrees": [84.7, 88.6, 90.6, 96.3, 104.4, 173.9], "iao_charge": 0.91}, {"atom": "Hf189", "bonds_angstrom": {"O150": 1.988, "O152": 2.004, "O162": 2.073, "O114": 2.106, "O122": 2.109, "H96": 2.347, "O161": 2.706}, "iao_charge": 1.53, "iao_charge_in_the_clean_stack": 1.54}, {"atom": "O204", "bonds_angstrom": {"Hf156": 1.958, "Hf160": 1.975}, "bond_angles_degrees": [163.5], "iao_charge": -0.76, "iao_charge_in_the_clean_stack": -0.78}], "new_bonds_angstrom": {"As14–As216": 2.56, "O103–As216": 1.82, "O110–As216": 1.82, "Hf185–As216": 3.35}, "broken_bonds_angstrom": {"Hf189–O204": 3.17}, "largest_move_of_a_host_atom_angstrom": {"within 5 Å": 0.62, "beyond": 0.54}, "included_correction_for_periodic_images_eV": 0.0, "near_atoms_angstrom": {"As216": [0.0, 0.0, 0.0], "O110": [1.31, -0.31, -1.22], "O103": [-0.64, 1.65, -0.43], "As14": [1.73, 0.81, 1.7], "As15": [-0.79, -2.26, 1.77], "O133": [-0.23, -2.72, -1.56], "Ga5": [-2.13, 2.42, 0.53], "Hf185": [-2.03, -1.31, -2.32], "Hf115": [1.68, -2.29, -2.04], "O171": [0.92, 2.43, -2.5], "Hf191": [2.33, 0.99, -2.61], "O172": [-0.58, -0.81, -3.55], "O102": [-3.13, -1.92, -0.43], "O175": [-2.3, 0.98, -2.74], "Hf212": [-1.09, 2.68, -2.37], "Ga21": [-2.2, -0.78, 3.15], "Ga1": [2.95, 2.55, 0.42], "Hf160": [-3.39, -1.1, -6.84], "O204": [-3.29, 0.39, -8.13], "O162": [-3.28, -2.59, -8.32], "O161": [-5.52, -1.04, -7.57], "Hf156": [-3.64, 1.61, -9.62], "Hf189": [-4.48, -1.96, -9.89], "O114": [4.77, -2.2, -9.88], "O150": [-4.85, -0.06, -10.33], "O152": [-2.75, -2.12, -10.89], "O122": [-4.81, -3.94, -10.56], "H96": [-4.93, -1.89, -12.19]}}, "change of HSE06's formation energy in a cell of twice the area, eV": -0.05, "higher_forms_without_the_electronic_search": {"r²SCAN": [{"eV_higher": 0.33, "net_spin_moment_mu_B": 0, "new_bonds_angstrom": {"As14–As216": 2.42, "As15–As216": 2.59, "O103–Hf185": 2.28, "O110–As216": 1.79, "Hf115–O172": 2.34, "O175–Hf182": 2.41}}, {"eV_higher": 0.97, "net_spin_moment_mu_B": 0, "new_bonds_angstrom": {"As14–As216": 2.56, "As15–As216": 2.47, "O103–Hf185": 2.45, "O103–As216": 1.83}, "broken_bonds_angstrom": {"O103–Hf212": 3.13}}, {"eV_higher": 1.05, "net_spin_moment_mu_B": 0, "new_bonds_angstrom": {"As14–As216": 2.52, "O103–Hf185": 2.41, "O103–As216": 1.8, "O110–As216": 1.79}, "broken_bonds_angstrom": {"O103–Hf212": 3.25}}]}}, {"charge": "−1", "formation_energy_eV": {"HSE06": 3.61, "HISS": 3.98, "r²SCAN": 3.3}, "in_HSE06": {"net_spin_moment_mu_B": 1, "atoms": [{"atom": "As216", "bonds_angstrom": {"O103": 1.821, "O110": 1.845, "Hf185": 2.909}, "bond_angles_degrees": [93.2, 99.6, 102.5], "iao_charge": 0.77}], "new_bonds_angstrom": {"O103–As216": 1.82, "O110–As216": 1.84, "Hf185–As216": 2.91}, "largest_move_of_a_host_atom_angstrom": {"within 5 Å": 0.52, "beyond": 0.16}, "hirshfeld_spins": {"As216": 0.38, "As14": 0.11, "Hf185": 0.11, "As15": 0.09}, "hyperfine_couplings_MHz": [{"atom": "As216", "isotope": "As-75", "isotropic": 740.6, "principal_values": [571.3, 582.8, 1067.6]}, {"atom": "As14", "isotope": "As-75", "isotropic": 415.9, "principal_values": [383.4, 393.2, 471.3]}, {"atom": "Ga17", "isotope": "Ga-69", "isotropic": 219.4, "principal_values": [209.3, 211.8, 237.0]}, {"atom": "As15", "isotope": "As-75", "isotropic": 154.6, "principal_values": [125.9, 128.7, 209.4]}], "localised_orbitals": [{"eV": 0.67, "spin": "up", "filling": 1.0, "share_on_the_near_atoms": 0.7, "largest_shares": {"As216": 0.26, "As14": 0.14, "As15": 0.14, "Hf185": 0.05}}, {"eV": 1.77, "spin": "down", "filling": 0.0, "share_on_the_near_atoms": 0.68, "largest_shares": {"As216": 0.32, "As14": 0.09, "Hf185": 0.08, "As15": 0.07}}], "included_correction_for_periodic_images_eV": 0.04, "near_atoms_angstrom": {"As216": [-0.34, -0.16, -0.28], "O110": [1.18, -0.37, -1.3], "O103": [-0.73, 1.61, -0.5], "As14": [1.76, 0.69, 1.7], "As15": [-0.82, -2.25, 1.73], "O133": [-0.22, -2.78, -1.57], "Ga5": [-2.12, 2.41, 0.54], "Hf185": [-2.07, -1.29, -2.33], "Hf115": [1.68, -2.33, -2.02], "Hf191": [2.3, 0.97, -2.55], "O171": [0.9, 2.42, -2.48], "Hf212": [-1.11, 2.67, -2.37], "O175": [-2.32, 0.98, -2.77], "O102": [-3.22, -1.98, -0.43], "O172": [-0.69, -0.89, -3.65], "Ga1": [2.93, 2.46, 0.49], "Ga21": [-2.17, -0.75, 3.14]}}, "change of HSE06's formation energy in a cell of twice the area, eV": -0.02, "higher_forms_without_the_electronic_search": {"r²SCAN": [{"eV_higher": 0.61, "net_spin_moment_mu_B": 1, "new_bonds_angstrom": {"As14–As216": 2.5, "As15–As216": 2.52}}]}}, {"charge": "−2", "formation_energy_eV": {"HSE06": 5.09, "HISS": 5.65, "r²SCAN": 4.56}, "in_HSE06": {"net_spin_moment_mu_B": 0, "atoms": [{"atom": "As216", "bonds_angstrom": {"O103": 1.851, "O110": 1.916, "Hf185": 2.823}, "bond_angles_degrees": [91.6, 99.3, 99.9], "iao_charge": 0.49}], "new_bonds_angstrom": {"O103–As216": 1.85, "O110–As216": 1.92, "Hf185–As216": 2.82}, "largest_move_of_a_host_atom_angstrom": {"within 5 Å": 0.6, "beyond": 0.24}, "localised_orbitals": [{"eV": 1.17, "spin": "both", "filling": 1.0, "share_on_the_near_atoms": 0.75, "largest_shares": {"As216": 0.35, "As15": 0.09, "As14": 0.09, "Hf185": 0.08}}], "included_correction_for_periodic_images_eV": 0.2, "near_atoms_angstrom": {"As216": [-0.5, -0.12, -0.3], "O110": [1.1, -0.35, -1.33], "O103": [-0.8, 1.68, -0.61], "As14": [1.8, 0.58, 1.71], "As15": [-0.75, -2.31, 1.7], "O133": [-0.24, -2.79, -1.59], "Ga5": [-2.13, 2.43, 0.5], "Hf185": [-2.07, -1.25, -2.35], "Hf115": [1.65, -2.28, -1.98], "Hf191": [2.25, 0.98, -2.53], "O171": [0.86, 2.45, -2.53], "Hf212": [-1.15, 2.7, -2.41], "O175": [-2.35, 0.99, -2.82], "Ga21": [-2.1, -0.79, 3.09], "Ga1": [2.92, 2.41, 0.52], "O102": [-3.26, -2.03, -0.42], "O172": [-0.73, -0.92, -3.71]}}, "change of HSE06's formation energy in a cell of twice the area, eV": -0.03, "higher_forms_without_the_electronic_search": {"HSE06": [{"eV_higher": 0.15, "net_spin_moment_mu_B": 0, "new_bonds_angstrom": {"As14–As216": 2.49, "As15–As216": 2.42}}], "r²SCAN": [{"eV_higher": 0.13, "net_spin_moment_mu_B": 0, "new_bonds_angstrom": {"As14–As216": 2.49, "As15–As216": 2.42}}]}}], "to_add_to_HSE06's_formation_energies_eV": {"with Ga from GaAs that is in equilibrium with the element As": -0.93, "with As from GaAs that is in equilibrium with the element Ga": 0.93}, "agreement_of_the_functionals": {"formation_energies_of_one_sign": "5 of 5"}, "run_times": ["r²SCAN relaxation in our DFT code (215 atoms): 188 s on 16 vCPUs (AMD EPYC).", "search of the defect's forms with the learned potential PET-MAD, 2 runs (215 atoms): 197 to 275 s each on 16 vCPUs (AMD EPYC).", "r²SCAN single point with a search for lower states in our DFT code (215 atoms): 187 s on 32 vCPUs (AMD EPYC).", "r²SCAN rough single points on the proposed forms in our DFT code, 4 runs (215 atoms): 138 to 347 s each on 16 vCPUs (AMD EPYC 9755, Intel Xeon Platinum 8488C).", "r²SCAN relaxation in our DFT code, 32 runs (215 atoms): 15 to 54 s each on one H100.", "relaxations with a learned potential, and not DFT, 10 runs (215 atoms): 5 to 15 s each on one shared H100.", "r²SCAN single point with a search for lower states in our DFT code, 5 runs (215 atoms): 18 to 19 s each on one H100.", "HSE06 relaxation in our DFT code (215 atoms): 30 s on one H200.", "HSE06 single point with a search for lower states in our DFT code (215 atoms): 75 s on one H200.", "HSE06 relaxation in our DFT code, 12 runs (215 to 430 atoms): 25 to 152 s each on one H100.", "HSE06 single point with a search for lower states in our DFT code, 12 runs (215 atoms): 58 to 74 s each on one H100.", "HISS single point with a search for lower states in our DFT code, 5 runs (215 atoms): 75 to 90 s each on one H100.", "HISS single point with a search for lower states in our DFT code (215 atoms): 84 s on one H200.", "TASK single point with a search for lower states in our DFT code, 5 runs (215 atoms): 19 to 20 s each on one H100.", "TASK single point with a search for lower states in our DFT code (215 atoms): 180 s on 32 vCPUs (AMD EPYC)."]}